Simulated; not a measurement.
{"formula": "Cs2CuI2Br4", "space_group": "I4/mmm", "property": "Bader charges", "method": {"name": "r²SCAN+rVV10, with Bader's analysis of the density", "program": "our DFT code", "known_error": "In our tests on over 100 crystals, our DFT code's and VASP's mean charges of an element differed by 0.01 e in the median, and by about 0.3 e at most, in perchlorates, where our DFT code's match a calculation with all the electrons."}, "notes": ["A Bader charge is not an oxidation state: in a salt it's usually smaller, and in an alloy it also counts how the atoms share the space.", "Our own script averages the atoms' charges, and gives any maximum of the density on a bond between two like atoms of a non-metal or metalloid to those atoms.", "The values leave out spin–orbit coupling.", "The remaining notes are on the crystal's structure and ground state.", "Without a U, the gap in r²SCAN+rVV10 of a compound with moments on an open d shell can be several times too narrow.", "r²SCAN+rVV10 can choose the wrong magnetic order, or give one to a crystal that really has none."], "caution": "The crystal's structure or ground state is in some doubt; see the notes after the results.", "structure": {"cell": {"a": 8.416, "c": 8.998}, "sites": [["Cs", "4d", 0, 0.5, 0.25], ["Cu", "2a", 0, 0, 0], ["I", "4e", 0, 0, 0.3473], ["Br", "8h", 0.2029, 0.2029, 0]], "relaxed_in": "r²SCAN+rVV10", "starting_structure": "a calculated one from the Alexandria database"}, "values": {"mean_charges_e": {"Cs": 0.85, "Cu": 0.75, "I": -0.05, "Br": -0.59}, "mean_basin_volumes_Å3": {"Cs": 38.7, "Cu": 12.4, "I": 41.7, "Br": 36.4}}, "ground_state": {"method": "r²SCAN+rVV10", "program": "our DFT code", "energy_above_hull_meV_per_atom": 45, "magnetic_order": "ferromagnetic", "kind_of_order_is_decided_in_this_method": false}, "notes_on_the_results": {"notes": ["The remaining notes are on the crystal's structure and ground state.", "The crystal's relaxation began in space group P-1 with 9 atoms in the primitive cell, and ended within 0.03 Å of the higher symmetry of space group I4/mmm.", "The magnetic order is undecided, since the lowest states are too close to rank with confidence. The spins lie 7.5 Å or more apart and hardly couple, so they would be paramagnetic at all but the lowest temperatures."]}, "run_times": {"this_property": ["Our DFT code, r²SCAN+rVV10 single point with Bader charges (9 atoms, 150 k-points, spin-polarised): 29 s on 16 vCPUs (AMD EPYC)."]}}